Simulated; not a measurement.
{"material": "P6₃/mcm Nb₅N₆(0001) on Fm-3m ScSe(100)", "family": "joints between two conductors", "design": {"substrate": "ScSe", "film": "Nb5N6", "fit": 1}, "method": "One abrupt interface between two stoichiometric slabs in vacuum, at 0 K, with the film strained to the substrate. Indices are on the axes of each space group's standard setting. Each crystal was relaxed beforehand in r²SCAN+rVV10 in VASP. The learned potential PET-MAD ranked its faces and endings, and with D3 chose the arrangement, and but for magnetic metals and some other magnets set the film's thinning and inner displacements and each slab's far face, which DFT holds as they are. r²SCAN+rVV10 in our DFT code (PAW, 480 eV, dipole correction) relaxed up to 6 Å on each side of the interface, and the same atoms of each slab alone, for up to three pairs of endings. The values are those of the pair with the highest work of separation less the cost of its two cuts, which is the potential's less what the bare slabs gain in DFT.", "check_against_measurements": {"summary": "The works were compared with published values for 30 pairs. The 6 pairs of solid elements, whose values rest on estimated surface energies, were 0.27 J/m² off (root mean square), but the 24 of a metal on a carbide, nitride or boride, mostly measured as liquid drops and then raised by 28% (the median by which the solid metals' calculated surface energies exceed their liquids' measured surface tensions), were 1.3 J/m² too high on average, and their differences hardly beat predicting none (1.15 against 1.26 J/m²). The work functions of 41 faces, nearly all of elements, were 0.31 eV off, and 0.11 eV too low on average. Works between other compounds, and the distance, are unchecked. About a fifth of the library was added after this comparison: most of its magnets, ordered alloys and semimetals, every crystal of over 24 atoms, and those with Pr, Nd or a noble gas.", "properties": {"work of separation": {"bar": "missed, with an error in a change of 1.18 J/m², against a bar of 0.45 and 1.44 for predicting no change", "least_change_taken_as_resolved": "1.45 J/m²"}, "contact potential": {"bar": "missed, with an error in a change of 0.41 eV, against a bar of 0.30 and 0.82 for predicting no change", "least_change_taken_as_resolved": "0.45 eV"}}}, "warnings": ["Nothing tests how far the two crystals would react in time, or whether this interface could be grown. Other faces, endings or oxygen contents can give very different values."], "substrate": {"formula": "ScSe", "space_group": "Fm-3m", "lattice_lengths_A": [5.454, 5.454, 5.454], "face": "(100)", "cells_in_the_ending": 1, "outer_planes_before_relaxing": "ScSe, ScSe at 2.7 Å", "on_the_relaxed_bare_face": "each element's outermost atom lies at a depth of 0.0 Å for Se and 0.5 Å for Sc", "bare_work_function_eV": 3.04}, "film": {"formula": "Nb5N6", "space_group": "P6_3/mcm", "lattice_lengths_A": [5.2, 5.2, 10.387], "face": "(0001)", "cells_in_the_ending": 1, "outer_planes_before_relaxing": "Nb, N₃ at 1.3 Å, Nb₃ at 2.6 Å (the cut goes through a plane of Nb₂, and leaves it partly filled, with Nb)", "on_the_relaxed_bare_face": "each element's outermost atom lies at a depth of 0.0 Å for Nb and 0.9 Å for N", "note": "The lattice lengths are the unstrained crystal's, and the bare levels the strained film's.", "bare_work_function_eV": 3.45}, "fit": "3 cells of Nb₅N₆(0001) on 5 of ScSe(100), with [11-20] along [001], in 74.4 Å² and 149 atoms; the film is strained by +4.9% and +0.9% in the plane and −1.9% along its normal", "values": {"work_of_separation_J_per_m2": 1.29, "shortest_distance_across_A": 2.64, "contact_potential_eV": 0.41}, "standard_errors": {}, "definitions": {"work_of_separation_J_per_m2": "The energy to part the interface into two relaxed slabs, with the film still strained.", "shortest_distance_across_A": "The shortest distance between an atom of the substrate and one of the film.", "contact_potential_eV": "The film's work function less the substrate's, on the bare faces that join."}, "search": ["the learned potential PET-MAD, with D3's dispersion, relaxed 32 placings, and has a work of separation of 1.38 J/m² for this one", "ScSe ends, before relaxing and in one cell of its face, in ScSe, ScSe at 2.7 Å", "Nb₅N₆ ends, before relaxing and in one cell of its face, in Nb, N₃ at 1.3 Å, Nb₃ at 2.6 Å (the cut goes through a plane of Nb₂, and leaves it partly filled, with Nb)"], "other_endings": [], "bonding": "shortest distance across 2.64 Å (Nb–Se, the film's atom first); contacts within 1.17 times their covalent radii and 0.7 Å of both atoms' shortest: Nb–Se 6.7 per nm² at 2.64–2.94 Å, Nb–Sc 4.0 per nm² at 3.09–3.12 Å", "structure": {"cell_A": [[3.856, 3.856, 0.0], [-11.569, 7.713, 0.0], [0.0, 0.0, 43.2]], "symbols": "Sc Se Sc Se Sc Se Sc Se Sc Se Sc Se Sc Se Sc Se Sc Se Sc Se Sc Se Sc Se Sc Se Sc Se Sc Se Sc Se Sc Se Sc Se Sc Se Sc Se Sc Se Sc Se Sc Se Sc Se Sc Se Nb N N N Nb Nb Nb N N N Nb Nb N N N Nb Nb Nb N N N Nb Nb N N N Nb Nb Nb N N N Nb Nb N N N Nb Nb Nb N N N Nb Nb N N N Nb Nb Nb N N N Nb Nb N N N Nb Nb Nb N N N Nb Nb N N N Nb Nb Nb N N N Nb Nb N N N Nb Nb Nb N N N Nb Nb N N N Nb Nb Nb N N N Nb", "substrate_atoms": 50, "positions_from_the_learned_potential_A": [[-7.71, 7.7, 7.94], [-5.79, 9.63, 7.59], [-5.79, 9.63, 10.37], [-7.72, 7.7, 10.51], [-7.71, 7.71, 13.16], [-5.78, 9.64, 13.16], [-5.75, 9.67, 15.91], [-7.69, 7.74, 15.81], [-7.65, 7.78, 18.42], [-5.74, 9.68, 18.62], [-3.86, 3.85, 7.94], [-1.93, 5.77, 7.59], [-1.93, 5.77, 10.37], [-3.86, 3.85, 10.51], [-3.86, 3.86, 13.16], [-1.93, 5.78, 13.16], [-1.96, 5.76, 15.96], [-3.88, 3.84, 15.8], [-3.91, 3.73, 18.39], [-2.01, 5.72, 18.72], [-3.86, 7.7, 7.94], [-5.79, 5.77, 7.59], [-5.79, 5.77, 10.37], [-3.86, 7.7, 10.51], [-3.86, 7.71, 13.16], [-5.78, 5.78, 13.16], [-5.76, 5.8, 16.02], [-3.84, 7.72, 15.84], [-3.8, 7.8, 18.45], [-5.69, 5.81, 18.79], [-7.71, 11.56, 7.94], [-9.64, 9.63, 7.59], [-9.64, 9.63, 10.37], [-7.72, 11.56, 10.51], [0.0, 0.0, 13.16], [1.93, 1.93, 13.16], [1.95, 1.95, 16.02], [0.01, 0.01, 15.84], [-11.48, 7.77, 18.45], [1.96, 2.02, 18.79], [-0.0, 3.85, 7.94], [-1.93, 1.92, 7.59], [-1.93, 1.92, 10.37], [-0.0, 3.85, 10.51], [0.0, 3.86, 13.16], [-1.93, 1.93, 13.16], [-1.95, 1.9, 15.96], [-0.02, 3.84, 15.8], [-0.12, 3.8, 18.39], [-1.99, 1.84, 18.73], [-3.65, 5.33, 35.61], [-2.42, 6.55, 34.77], [-3.25, 3.68, 34.76], [-5.3, 5.76, 34.76], [-1.87, 4.89, 33.44], [-4.08, 7.13, 33.43], [-5.0, 4.01, 33.45], [-5.31, 5.8, 32.15], [-2.38, 6.58, 32.14], [-3.28, 3.65, 32.14], [-0.67, 6.21, 30.91], [-3.65, 5.32, 30.89], [-4.12, 7.01, 29.66], [-1.95, 4.98, 29.66], [-4.89, 4.04, 29.66], [-2.38, 6.67, 28.35], [-5.41, 5.74, 28.35], [-3.18, 3.62, 28.35], [-1.95, 4.98, 27.04], [-4.89, 4.05, 27.04], [-4.13, 7.01, 27.04], [-3.64, 5.31, 25.8], [-0.67, 6.21, 25.79], [-2.36, 6.56, 24.56], [-3.27, 3.64, 24.54], [-5.3, 5.8, 24.57], [-1.86, 4.9, 23.22], [-4.07, 7.12, 23.28], [-5.0, 4.01, 23.24], [-5.31, 5.77, 22.0], [-2.44, 6.56, 21.96], [-3.25, 3.74, 21.92], [-3.71, 5.39, 20.98], [1.49, 4.05, 35.61], [-1.14, 1.41, 34.77], [1.89, 2.4, 34.76], [-0.16, 4.48, 34.76], [3.27, 3.6, 33.44], [-2.79, 1.98, 33.43], [0.14, 2.72, 33.45], [-0.16, 4.52, 32.15], [-1.09, 1.43, 32.14], [1.86, 2.36, 32.14], [0.62, 1.07, 30.91], [1.5, 4.04, 30.89], [1.02, 5.72, 29.66], [3.19, 3.69, 29.66], [0.25, 2.76, 29.66], [-1.09, 1.53, 28.35], [-0.27, 4.45, 28.35], [1.96, 2.34, 28.35], [3.19, 3.69, 27.04], [0.25, 2.76, 27.04], [1.02, 5.72, 27.04], [1.49, 4.04, 25.8], [0.61, 1.07, 25.8], [-1.09, 1.44, 24.56], [1.85, 2.36, 24.58], [-0.16, 4.53, 24.53], [3.27, 3.6, 23.27], [-2.78, 1.99, 23.23], [0.15, 2.73, 23.24], [-0.1, 4.47, 21.92], [-1.13, 1.39, 21.96], [1.9, 2.4, 22.01], [1.54, 3.99, 20.98], [-8.8, 6.62, 35.61], [-7.56, 7.84, 34.77], [-4.53, 8.82, 34.76], [-10.44, 7.05, 34.76], [-7.01, 6.17, 33.44], [-9.22, 8.41, 33.43], [-6.29, 9.15, 33.45], [-10.45, 7.09, 32.15], [-7.52, 7.86, 32.14], [-4.56, 8.79, 32.14], [-5.81, 7.5, 30.91], [-8.79, 6.61, 30.89], [-9.27, 8.3, 29.66], [-7.09, 6.26, 29.66], [-6.18, 9.19, 29.66], [-7.52, 7.95, 28.35], [-6.69, 10.88, 28.35], [-4.46, 8.77, 28.35], [-7.09, 6.26, 27.04], [-6.18, 9.19, 27.04], [-9.27, 8.29, 27.04], [-8.79, 6.6, 25.8], [-5.81, 7.49, 25.8], [-7.51, 7.86, 24.56], [-4.57, 8.78, 24.57], [-10.45, 7.09, 24.56], [-7.01, 6.17, 23.26], [-9.22, 8.41, 23.27], [-6.29, 9.14, 23.25], [-10.44, 7.05, 21.95], [-7.58, 7.83, 21.95], [-4.53, 8.83, 21.95], [-8.81, 6.61, 21.02]], "relaxed_positions_A": [[-7.71, 7.7, 7.94], [-5.79, 9.63, 7.59], [-5.79, 9.63, 10.37], [-7.72, 7.7, 10.51], [-7.71, 7.71, 13.16], [-5.78, 9.64, 13.16], [-5.73, 9.69, 15.98], [-7.67, 7.75, 15.82], [-7.64, 7.78, 18.43], [-5.73, 9.69, 18.66], [-3.86, 3.85, 7.94], [-1.93, 5.77, 7.59], [-1.93, 5.77, 10.37], [-3.86, 3.85, 10.51], [-3.86, 3.86, 13.16], [-1.93, 5.78, 13.16], [-1.98, 5.76, 16.01], [-3.88, 3.82, 15.81], [-3.93, 3.67, 18.41], [-2.07, 5.7, 18.77], [-3.86, 7.7, 7.94], [-5.79, 5.77, 7.59], [-5.79, 5.77, 10.37], [-3.86, 7.7, 10.51], [-3.86, 7.71, 13.16], [-5.78, 5.78, 13.16], [-5.75, 5.78, 16.06], [-3.85, 7.73, 15.84], [-3.77, 7.82, 18.46], [-5.64, 5.83, 18.84], [-7.71, 11.56, 7.94], [-9.64, 9.63, 7.59], [-9.64, 9.63, 10.37], [-7.72, 11.56, 10.51], [0.0, 0.0, 13.16], [1.93, 1.93, 13.16], [1.93, 1.96, 16.07], [0.02, 0.01, 15.84], [-11.46, 7.8, 18.46], [1.98, 2.07, 18.84], [-0.0, 3.85, 7.94], [-1.93, 1.92, 7.59], [-1.93, 1.92, 10.37], [-0.0, 3.85, 10.51], [0.0, 3.86, 13.16], [-1.93, 1.93, 13.16], [-1.95, 1.87, 16.02], [-0.04, 3.83, 15.81], [-0.18, 3.78, 18.41], [-2.0, 1.79, 18.77], [-3.66, 5.34, 35.63], [-2.42, 6.55, 34.79], [-3.25, 3.69, 34.78], [-5.3, 5.77, 34.78], [-1.87, 4.89, 33.46], [-4.08, 7.13, 33.45], [-5.0, 4.01, 33.47], [-5.31, 5.8, 32.17], [-2.38, 6.58, 32.16], [-3.28, 3.65, 32.16], [-0.67, 6.22, 30.93], [-3.65, 5.33, 30.91], [-4.13, 7.01, 29.68], [-1.95, 4.98, 29.68], [-4.89, 4.05, 29.68], [-2.38, 6.67, 28.37], [-5.41, 5.74, 28.37], [-3.18, 3.63, 28.37], [-1.95, 4.98, 27.06], [-4.89, 4.05, 27.06], [-4.13, 7.01, 27.06], [-3.63, 5.32, 25.72], [-0.68, 6.22, 25.86], [-2.37, 6.59, 24.59], [-3.27, 3.63, 24.58], [-5.32, 5.8, 24.61], [-1.89, 4.88, 23.26], [-4.07, 7.12, 23.3], [-5.01, 4.01, 23.27], [-5.31, 5.78, 22.04], [-2.44, 6.55, 22.01], [-3.27, 3.73, 21.96], [-3.7, 5.4, 21.0], [1.49, 4.05, 35.63], [-1.14, 1.41, 34.79], [1.89, 2.4, 34.78], [-0.16, 4.48, 34.78], [3.27, 3.61, 33.46], [-2.79, 1.99, 33.45], [0.14, 2.72, 33.47], [-0.17, 4.52, 32.17], [-1.09, 1.44, 32.16], [1.86, 2.36, 32.16], [0.61, 1.07, 30.93], [1.49, 4.04, 30.91], [1.02, 5.73, 29.68], [3.19, 3.69, 29.68], [0.25, 2.76, 29.68], [-1.09, 1.53, 28.37], [-0.27, 4.45, 28.37], [1.96, 2.34, 28.37], [3.19, 3.69, 27.06], [0.25, 2.76, 27.06], [1.01, 5.72, 27.06], [1.5, 4.06, 25.72], [0.61, 1.08, 25.87], [-1.09, 1.45, 24.6], [1.87, 2.35, 24.62], [-0.19, 4.52, 24.58], [3.26, 3.59, 23.3], [-2.79, 1.98, 23.26], [0.13, 2.73, 23.27], [-0.11, 4.47, 21.96], [-1.12, 1.39, 22.01], [1.9, 2.4, 22.04], [1.54, 4.0, 21.0], [-8.8, 6.62, 35.63], [-7.57, 7.84, 34.79], [-4.53, 8.83, 34.78], [-10.44, 7.05, 34.78], [-7.01, 6.18, 33.46], [-9.22, 8.41, 33.45], [-6.29, 9.15, 33.47], [-10.45, 7.09, 32.17], [-7.52, 7.86, 32.16], [-4.56, 8.79, 32.16], [-5.81, 7.5, 30.93], [-8.79, 6.61, 30.91], [-9.27, 8.3, 29.68], [-7.09, 6.27, 29.68], [-6.18, 9.19, 29.68], [-7.52, 7.96, 28.37], [-6.7, 10.88, 28.37], [-4.46, 8.77, 28.37], [-7.09, 6.26, 27.06], [-6.18, 9.19, 27.06], [-9.27, 8.3, 27.06], [-8.78, 6.62, 25.74], [-5.81, 7.5, 25.87], [-7.52, 7.87, 24.59], [-4.55, 8.78, 24.61], [-10.47, 7.08, 24.6], [-7.02, 6.15, 23.3], [-9.22, 8.41, 23.3], [-6.3, 9.15, 23.29], [-10.44, 7.07, 22.0], [-7.57, 7.83, 21.99], [-4.52, 8.82, 22.0], [-8.8, 6.62, 21.05]], "largest_force_eV_per_A": 0.05}, "run_times": ["structure search with the learned potential PET-MAD and D3 (149 atoms): 174 s on 16 vCPUs (Intel Xeon).", "r²SCAN+rVV10 relaxation of a slab in our DFT code, 2 runs (50 to 149 atoms): 64 to 1,545 s each on 16 vCPUs (Intel Xeon).", "r²SCAN+rVV10 single point of a slab in our DFT code (149 atoms): 321 s on 60 vCPUs (AMD EPYC).", "r²SCAN+rVV10 single point of a slab in our DFT code (50 atoms): 44 s on 16 vCPUs (AMD EPYC).", "r²SCAN+rVV10 relaxation of a slab in our DFT code (99 atoms): 739 s on 16 vCPUs (Intel Xeon).", "r²SCAN+rVV10 single point of a slab in our DFT code (99 atoms): 521 s on 16 vCPUs (Intel Xeon)."]}